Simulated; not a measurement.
{"formula": "TiNbSnC", "space_group": "P6_3mc", "property": "orbital make-up of the electronic states", "method": {"name": "r²SCAN, with Löwdin's projections of the states", "program": "our DFT code", "known_error": "In our tests on 61 crystals, our DFT code and VASP agreed within 0.05 eV on a centre and 1 point on a share nine times in ten, but another choice of orbitals often changes a share by 10 to 60% of itself, and typically moves a centre by 0.1 eV, or by 0.3 for an early metal's d and 0.7 for a metal's p."}, "notes": ["Our DFT code projects the states on free atoms' orbitals, made orthogonal by Löwdin's method, and our own script averages over energy, so counts and shares are approximate.", "A shell's centre is the mean energy of the middle 80% of its filled states, over all its element's atoms, and its marks are the means around their 10% and 90% points. Its count includes its share of the bonds, so a formally empty shell has one too.", "Energies are from the Fermi level, and states are counted down to −17 eV. A shell may have gaps between its marks, so its centre is a mean and needn't be a level. Weight in a distant band can pull a mark far out, and the centre too.", "Densities of states are of both spins, and are converged to about 5%, except beside narrow peaks and in dips. Those at the Fermi level are averaged over about 0.1 eV, so beside a steep edge they take in its tail.", "The rest of the states lies in shells that aren't named, such as most elements' outer s, or in no orbital, as between the atoms. Most metals' empty p shells aren't projected on, so their neighbours' counts and shares take in part of that weight.", "These states are calculated without spin–orbit coupling, which would split Sn 5p."], "structure": {"cell": {"a": 3.179, "c": 13.956}, "sites": [["Ti", "2b", "1/3", "2/3", 0], ["Nb", "2b", "1/3", "2/3", 0.3332], ["Sn", "2b", "1/3", "2/3", 0.6651], ["C", "2a", 0, 0, 0.4221]], "relaxed_in": "r²SCAN", "starting_structure": "a calculated one from the Open Quantum Materials Database"}, "values": {"filled_shells": {"Ti 3d": {"electrons_per_atom": 2.9, "centre_eV": -2.71, "lower_mark_eV": -6.8, "upper_mark_eV": -0.4}, "Nb 4d": {"electrons_per_atom": 4.2, "centre_eV": -3.2, "lower_mark_eV": null, "upper_mark_eV": -0.6}, "Sn 5s": {"electrons_per_atom": 1.4, "centre_eV": -7.99, "lower_mark_eV": -10.8, "upper_mark_eV": -3.6}, "Sn 5p": {"electrons_per_atom": 2.8, "centre_eV": -3.78, "lower_mark_eV": null, "upper_mark_eV": -1.6}, "C 2p": {"electrons_per_atom": 3.3, "centre_eV": -4.23, "lower_mark_eV": -5.6, "upper_mark_eV": -2.9}}, "states_at_the_fermi_level_per_eV_per_atom": 0.6, "mean_states_per_eV_per_atom_in_ranges_from_the_fermi_level": {"−1.5 to 0 eV": 0.35, "−0.3 to 0 eV": 0.46, "0 to 0.3 eV": 0.56, "0 to 1.5 eV": 0.7}, "shares_at_the_fermi_level_percent": {"Nb 4d": 43, "Ti 3d": 40, "Sn 5p": 9, "C 2p": 3, "Sn 5s": 2, "the rest": 3}, "states_at_the_fermi_level_per_eV_per_atom_of_its_element": {"Ti 3d": 0.95, "Nb 4d": 1.04, "Sn 5s": 0.044, "Sn 5p": 0.22, "C 2p": 0.074}}, "ground_state": {"method": "r²SCAN", "program": "our DFT code", "energy_above_hull_meV_per_atom": 0, "magnetic_order": "none"}, "notes_on_the_results": {"notes": ["Part of Nb 4d lies far down, among the s bands, which pull its lower mark down to −7.8 eV, so that isn't given as a value.", "Part of Sn 5p lies far down, among the s bands, which pull its lower mark down to −8.4 eV, so that isn't given as a value.", "Within 1.5 eV of the Fermi level the density of states, per eV and atom and averaged over about 0.1 eV, is highest (0.97) at +0.95 eV. Within 1.5 eV of the Fermi level it is lowest (0.23) at −1.40 eV."]}, "run_times": {"this_property": ["Our DFT code, r²SCAN single point with density of states (8 atoms, 507 k-points, 2,880-point k-mesh for the density of states): 68 s on 4 vCPUs (AMD EPYC)."]}}